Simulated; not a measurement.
{"formula": "Ba3SbN", "space_group": "P6_3/mmc", "property": "point defect", "of": {"defect": "interstitial H"}, "method": {"name": "HSE06 supercell at one k-point, with the atoms held where r²SCAN+rVV10 left them after a search in PBEsol, and corrected for its size", "program": "VASP 6.6.1, with our DFT code for the band gap and the permittivities, and pydefect 0.10.1 for the correction", "known_error": "Hydrogen's levels were 0.09 eV from measured ones on average in eight semiconductors."}, "notes": ["Charges from +1 to −1 were calculated, in a supercell of 50 atoms whose images lie 10.0 Å apart. There, at one mean-value k-point, away from Γ, VASP relaxed eleven defect structures with PBEsol, and then, with r²SCAN+rVV10, the best at each charge that the defect held. A relaxation stops, often at its first step in the second functional, once it is predicted to gain under 4 meV more in the first or 8 meV in the second, and that gain is counted. One that runs out of steps may have up to 50 meV left. The size correction (after Kumagai and Oba) uses a static permittivity of 25 to 49 by axis.", "Only its likeliest places were calculated, so a lower one may have been missed. Only the nearest neighbours are listed, so longer bonds may be left out.", "The remaining notes are on the crystal's structure and ground state.", "Without spin–orbit coupling, a narrow gap in r²SCAN+rVV10 of a compound of Sb, Te, Hg or Tl can be too wide as well as too narrow."], "caution": "Some of these results are doubtful; see the notes after them.", "values": {"host_band_gap_eV": 1.43, "stable_charges": [1, -1], "further_charges_may_be_stable": true, "transition_levels": [{"charges": "+1/-1", "above_valence_band_eV": 1.34, "below_conduction_band_eV": 0.09}]}, "structure": {"cell": {"a": 7.529, "c": 6.627}, "sites": [["Ba", "6h", 0.8396, 0.6792, 0.25], ["Sb", "2c", "1/3", "2/3", 0.25], ["N", "2a", 0, 0, 0]], "relaxed_in": "r²SCAN+rVV10", "starting_structure": "a calculated one from the Materials Project"}, "ground_state": {"method": "r²SCAN+rVV10", "program": "our DFT code", "energy_above_hull_meV_per_atom": 0, "magnetic_order": "none"}, "notes_on_the_results": {"notes": ["VASP then ran HSE06 on three of the defect's structures and on the perfect cell, with the atoms held. Those are the states that were stable in r²SCAN or might become so, and the hybrid hasn't tested any other charge. The valence-band top is the perfect cell's highest level, moved by r²SCAN's step from its k-point to the true top, and the gap of 1.4 eV is HSE06's by our DFT code. These values leave out spin–orbit coupling, which narrows the ground state's gap by 0.09 eV.", "As the Fermi level rises through the gap, the defect's charge goes from +1 to −1. (+1/−1) lies 1.34 eV above the valence-band top and 0.09 eV below the conduction-band bottom. It takes more than one electron at once, but there the charge 0 lies 0.09 eV higher by a hydrogen-like estimate, so near that a negative U isn't shown.", "Counting from the valence-band top, the study from r²SCAN+rVV10's energies, in the same gap, has (+1/−1) at 1.23 eV.", "At a charge of +1, it has 1 N at 1.03 Å. At a charge of −1, it has 4 Ba at 2.62 Å and 2 Sb at 3.01 Å.", "The level (+1/−1) lies so near the conduction-band bottom that the charge −1 may not be stable.", "The remaining notes are on the crystal's structure and ground state.", "Learned potentials relaxed some other structures of this formula and put them higher, and DFT didn't calculate them, so one may still be lower."]}, "run_times": {"this_property": ["Our DFT code, r²SCAN single point, 2 runs (10 atoms): 8 s (36 k-points) and 11 s (150 k-points) on 4 vCPUs.", "Our DFT code, r²SCAN single point with band energies, 2 runs (10 atoms, 36 k-points): 10 s (bands at 3 k-points) and 16 s (bands at 40 k-points) on 4 vCPUs (AMD EPYC).", "Our DFT code, HSE06 single point with band energies (10 atoms, 4×4×4 k-mesh, bands at 2 k-points): 89 s on 16 vCPUs (AMD EPYC).", "Our DFT code, r²SCAN single point with band energies (10 atoms, 80 k-points, bands at 4 k-points): 9 s on 4 vCPUs (AMD EPYC).", "Our DFT code, r²SCAN DFPT Γ-point phonons, permittivity and Born charges with their ground state (10 atoms, 80 k-points, 252-point k-mesh for the density and further k-points of its own for the field's response): 62 s on 16 vCPUs (AMD EPYC).", "pydefect, finite-size charge corrections, 13 runs: 2 to 3 s each on 4 vCPUs (AMD EPYC), summing to 28 s.", "Its runs, timed or not, include those on the perfect crystal, and the semilocal search for the defect's structures."]}}